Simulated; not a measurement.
{"formula": "Zr3NiIr2Zn3", "space_group": "P-62m", "property": "plasma frequency and Fermi velocity", "method": {"name": "r²SCAN", "program": "The DFT code and BoltzTraP2 26.3.1", "known_error": "In our tests on 28 metals, its plasma frequencies missed the measured ones by 13% in the median and were mostly too high, most of all in the magnets Fe and FeSn, at 1.7 and 2.6 times the measured."}, "notes": ["BoltzTraP2 interpolated the bands from 294 irreducible k-points. The sums over the Fermi surface are at 300 K, without spin–orbit coupling. The plasma frequency is Drude's, unscreened. All electrons are taken to have one mean free path λ, which isn't calculated. Correlations that make electrons heavier are left out."], "values": {"plasma_frequency_eV": 3.93, "rms_fermi_velocity_1e5_m_per_s": 3.9, "resistivity_times_mean_free_path_1e-16_ohm_m2": 13.6, "lowest_plasma_frequency_eV": 3.03, "highest_plasma_frequency_eV": 5.29, "resistivity_times_mean_free_path_along_best_axis_1e-16_ohm_m2": 8.51, "resistivity_times_mean_free_path_along_worst_axis_1e-16_ohm_m2": 19.4}, "structure": {"cell": {"a": 7.059, "c": 3.442}, "sites": [["Zr", "3f", 0.4027, 0, 0], ["Ni", "1a", 0, 0, 0], ["Ir", "2d", "1/3", "2/3", 0.5], ["Zn", "3g", 0.7522, 0, 0.5]], "relaxed_in": "r²SCAN", "starting_structure": "a calculated one from the Open Quantum Materials Database"}, "ground_state": {"method": "r²SCAN", "program": "dft", "energy_above_hull_meV_per_atom": 39, "magnetic_order": "none"}, "notes_on_the_results": {"notes": ["The plasma frequency is 3.03 eV in the ab plane and 5.29 along c, with a root mean square of 3.93. On their own k-mesh, these sums have 0.64 states per eV and atom at the Fermi level.", "The resistivity times λ is 19.4 × 10⁻¹⁶ Ω m² in the ab plane and 8.51 along c, with a harmonic mean of 13.6."]}, "run_times": {"this_property": ["r²SCAN single point with band energies (9 atoms, 432 k-points, bands at 64 k-points): 38 s on 4 vCPUs (AMD EPYC).", "r²SCAN single point with band energies, 4 runs (9 atoms, 432 k-points): from 12 s (bands at 140 k-points) to 21 s (bands at 320 k-points) on 16 vCPUs (AMD EPYC), summing to 66 s.", "BoltzTraP2, band interpolation and Boltzmann transport, 3 runs (9 atoms, 7 bands): from 5 s (64 irreducible k-points) to 7 s (294 irreducible k-points) on 4 vCPUs (AMD EPYC), summing to 17 s.", "Together these used 21 vCPU-minutes."]}}